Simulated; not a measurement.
{"material": "amorphous Sn₅₁In₄₁W₈ oxide", "nominal_atomic_percent": {"In": 14.26, "O": 65.22, "Sn": 17.74, "W": 2.78}, "how_its_cells_were_made": "The learned potential PET-MAD-S 1.6 cooled 6 melts of about 99 atoms (starting temperature 3400 to 3800 K) at 74 to 85 K/ps, with its pressure corrected to DFT's, to 45% of their starting temperature, and then to 300 K in a few ps. VASP, in r²SCAN+rVV10 without spin, then relaxed each glass's atoms and volume at 0 K. Springs kept the hot anions from pairing. So fast a quench leaves more disorder than a real glass has, and the composition may really crystallise or unmix.", "cell": "Number 2 of 6. One cell's values scatter about the glass's.", "atoms_in_the_cell": {"In": 14, "O": 64, "Sn": 17, "W": 3}, "structure": {"method": "A learned potential's quench, last relaxed in r²SCAN+rVV10 by our DFT code.", "cubic_cell_side_angstrom": 10.855, "positions_angstrom": {"In": [[0.44, 1.58, 4.92], [2.95, 2.78, 10.42], [10.31, 8.18, 9.84], [4.61, 5.93, 8.23], [9.24, 6.1, 6.94], [5.62, 10.75, 4.24], [2.84, 0.95, 2.66], [10.22, 9.76, 6.7], [6.42, 4.81, 6.07], [3.14, 10.35, 10.35], [3.91, 5.96, 3.16], [10.46, 7.03, 3.92], [0.47, 3.43, 1.96], [8.33, 1.4, 7.73]], "O": [[6.14, 10.4, 0.13], [3.5, 10.28, 4.02], [1.54, 1.22, 9.9], [1.36, 7.85, 10.63], [7.65, 8.11, 0.21], [6.21, 1.21, 8.6], [4.86, 4.1, 2.24], [5.83, 8.99, 5.56], [7.63, 3.93, 3.17], [2.0, 10.24, 1.29], [2.88, 10.35, 8.3], [1.29, 2.88, 6.53], [8.45, 4.71, 5.57], [3.71, 4.74, 10.12], [7.05, 2.61, 6.44], [10.17, 2.71, 8.93], [2.46, 7.74, 3.51], [2.38, 2.23, 4.38], [6.35, 6.6, 7.21], [10.21, 2.82, 3.7], [8.25, 1.09, 9.81], [8.25, 7.69, 5.66], [3.29, 2.34, 8.13], [1.15, 4.23, 10.73], [9.66, 6.33, 10.74], [7.07, 1.5, 4.04], [2.82, 5.23, 6.71], [5.77, 3.1, 10.6], [5.52, 9.01, 8.33], [2.96, 7.04, 8.7], [8.43, 6.85, 3.1], [5.57, 6.08, 4.54], [0.28, 8.31, 7.88], [5.41, 6.72, 1.82], [0.19, 8.48, 2.2], [0.83, 0.04, 3.44], [2.82, 8.33, 6.24], [4.76, 0.53, 6.21], [0.05, 8.78, 4.97], [8.57, 7.72, 8.45], [9.05, 10.24, 2.8], [4.31, 1.17, 10.67], [3.98, 8.73, 0.54], [10.2, 9.97, 0.06], [5.47, 4.14, 7.81], [5.72, 6.43, 9.93], [10.64, 5.4, 2.66], [9.47, 1.52, 5.95], [8.22, 10.19, 7.07], [2.7, 6.22, 1.35], [10.61, 1.23, 1.29], [10.63, 0.3, 8.25], [0.61, 5.73, 8.7], [2.39, 4.83, 4.13], [7.36, 5.15, 0.58], [0.17, 6.2, 5.87], [4.46, 3.37, 5.51], [8.55, 5.03, 8.64], [2.31, 2.61, 1.59], [6.28, 9.08, 2.94], [9.58, 3.72, 0.78], [1.29, 0.02, 6.11], [4.89, 1.13, 2.68], [7.3, 1.68, 1.19]], "Sn": [[7.11, 8.53, 7.21], [6.85, 7.57, 4.15], [1.56, 6.86, 7.21], [2.23, 8.2, 1.56], [4.23, 9.61, 7.0], [7.73, 6.49, 9.9], [5.35, 5.03, 0.51], [10.17, 4.48, 9.81], [1.66, 1.13, 7.84], [1.93, 9.36, 4.69], [2.07, 5.98, 10.27], [5.93, 8.55, 0.99], [5.14, 2.24, 7.27], [8.76, 5.18, 1.96], [6.2, 2.6, 2.57], [8.46, 2.81, 4.76], [10.27, 1.08, 10.15]], "W": [[10.55, 10.29, 1.99], [6.32, 1.29, 10.53], [2.69, 3.74, 5.52]]}}, "density": {"method": "The volume that VASP's r²SCAN+rVV10 gave after the learned potential's quench.", "known_error": "It was 4% from the measured density (root mean square) in 45 oxide glasses and dense films.", "g_per_cm3": 6.75}, "thermal_conductivity": {"method": "Calculated by the harmonic theory of Allen and Feldman, in r²SCAN+rVV10 without spin, by our plane-wave PAW DFT code. That relaxed the cell's atoms again at its volume, to 0.003 eV/Å, and found its force constants by perturbation theory, at 500 eV and Γ. They were interpolated to 4×4×4 wavevectors, with the long-ranged forces of the Born charges. A mode's diffusivity sums its couplings to the others by the heat flux, and we gave that sum's delta function a Gaussian's standard deviation of 1.1 meV, which is four spacings of the lower half of the modes. The modes have Bose–Einstein statistics, and the structure is frozen at every temperature. Anharmonicity, the long free paths of sound waves, any electrons' heat and a film's interfaces are left out.", "known_error": "It usually reads low, and it failed its check on films. For about 55 bulk oxide glasses at room temperature, it gave a median 0.8 of the measured value, and 0.65 to 1.1 for eight in ten. About a quarter of those were measured as diffusivities, which we multiplied by our own heat capacities. For 19 oxide and nitride films the median was 0.8 too, but that range was 0.5 to 1.6, and it predicted the changes between one laboratory's films no better than assuming none. In–Zn and In–Ga–Zn oxides read 0.45 to 0.75, and no oxide of Hf or Zr could be checked. Other temperatures are nearly unchecked, and the cold values can be much lower still, as Si₃N₄'s was at 100 K.", "at_300_k_w_per_m_k": 0.727, "along_x_y_and_z_at_300_k_w_per_m_k": [0.69, 0.759, 0.731], "by_temperature_w_per_m_k": {"100 K": 0.394, "150 K": 0.52, "200 K": 0.612, "250 K": 0.679, "300 K": 0.727, "400 K": 0.787, "500 K": 0.82, "600 K": 0.84}}, "dielectric_response": {"method": "Perturbation theory in r²SCAN+rVV10 by our DFT code, on a shifted 2×2×2 mesh, with the ions' part from the harmonic modes at Γ. One soft mode can dominate that part in a cell.", "known_error": "These weren't themselves checked against measurements. In 356 oxide cells both constants were a median 2% above those of a method in VASP, whose static constant erred by about 25% against measured oxides. That one was 1.6 to 1.8 times too high for five of nine films with much La or Zr, and only 0.4 to 0.6 of the four highest measured constants, those of Nb₂O₅, SrTa₂O₆, LaLuO₃ and a bismuth borate.", "electronic_dielectric_constant": 4.3, "static_dielectric_constant": 16.7, "mean_born_charges_e": {"In": 3.42, "O": -2.12, "Sn": 4.1, "W": 5.97}}, "run_times": ["r²SCAN+rVV10 relaxation, perturbation theory with a field and Allen–Feldman sums in our DFT code (98 atoms): 611 s on 16 vCPUs (AMD EPYC)."]}